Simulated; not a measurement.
{"formula": "Mg5Zn4Ga", "space_group": "P4/mmm", "property": "optical response and colour of a metal", "method": {"name": "r²SCAN", "program": "dft", "known_error": "In our tests on 21 metals, its reflectance near 633 nm missed the measured one by 4 percentage points in the median, but by 19 to 28 in copper, TiN and AuAl₂, and in an earlier test by 38 in VN."}, "notes": ["The spectrum is that of independent particles, without local fields or spin–orbit coupling. The free electrons' damping isn't calculated, but taken as 0.1 eV. The transitions between bands are smeared by 0.1 eV, and their lifetimes, which would smooth peaks and dips, are left out.", "A reflectance is a flat surface's at normal incidence, and the colour is that of its mirror reflection in daylight. They and ε are means over polarisations. The film is free-standing and has that mean ε, and the sunlight is AM1.5G. The sphere is far smaller than the wavelength, and a value for a range is a mean over photon energy. The dip is the lowest clear local minimum from 390 to 750 nm, and its place is only rough.", "The lowest plasmon is taken as the first energy at which ε₁ rises through zero with an ε₂ under 2, or under 5 if that zero is sharp. The strongest peak of energy loss can lie far higher. Over 8 eV ε₁ often grazes zero, so the plasmon can be many eV wide, and another zero could have counted. Its energy hasn't been tested against measurement."], "values": {"unscreened_plasma_energy_of_free_electrons_eV": 8.43, "least_unscreened_plasma_energy_over_polarisations_eV": 8.09, "polarisation_of_plasmon_and_onset": "none, as they are those of the mean ε", "lowest_plasmon_eV": 12.13, "interband_onset_eV": null, "reflectance_percent": {"450 nm": 76, "550 nm": 74, "633 nm": 90, "650 nm": 91}, "permittivity_at_633_nm": {"ε1": -26, "ε2": 7.3}, "dip_in_reflectance": {"wavelength_nm": 520, "reflectance_percent": 70}, "interband_ε2": {"0.5 eV": 119, "0.75 eV": 99, "1 eV": 51, "1.25 eV": 22, "1.5 eV": 12, "2 eV": 6.0, "3 eV": 8.8, "5 eV": 1.5}, "plasmonic_quality_−ε1/ε2_at_633_nm": 3.6, "colour_CIELAB": {"L*": 91, "a*": 10, "b*": 2, "C*": 10}, "sunlight_absorbed_by_an_opaque_piece_percent": 13, "daylight_through_a_10_nm_film_percent": 28, "width_of_hyperbolic_range_eV": 0.0, "absorption_of_a_small_sphere_in_water_um2_per_um3": {"400 to 700 nm": 9.0, "700 to 1350 nm": 0.76}, "mean_interband_ε2_from_800_to_2500_nm": 58}, "structure": {"cell": {"a": 3.25, "c": 16.689}, "sites": [["Mg", "1a", 0, 0, 0], ["Mg", "2g", 0, 0, 0.198], ["Mg", "2g", 0, 0, 0.3953], ["Zn", "2h", 0.5, 0.5, 0.0995], ["Zn", "2h", 0.5, 0.5, 0.2957], ["Ga", "1d", 0.5, 0.5, 0.5]], "relaxed_in": "r²SCAN", "starting_structure": "a calculated one from the Alexandria database"}, "ground_state": {"method": "r²SCAN", "program": "dft", "energy_above_hull_meV_per_atom": 71, "magnetic_order": "none"}, "notes_on_the_results": {"notes": ["The free electrons' plasma energy is 8.43 eV (8.6 across c and 8.1 along c). With the transitions between bands, the lowest plasmon lies at 12.13 eV, where the mean ε₁ rises through zero and ε₂, with the free electrons' part, is 0.33.", "Up to 8 eV, the mean ε₂ of the transitions between bands has a local peak of 16 at 2.6 eV. It is already over 1 at 0.3 eV, the lowest energy that is looked at, so no onset is given. A clear window, in which it stays under 1 just above the plasmon, is looked for only where the plasmon lies under 5 eV.", "Between 0.5 and 5 eV, a small sphere of it in water absorbs with its most prominent peak at 2.32 eV, where its cross-section for each volume is 13 μm² per μm³ and ε is −12 + 11i for the polarisation that absorbs most. By 5 eV that cross-section has risen further, to 102. The sphere's plasmon needs ε₁ near −3.5 and a small ε₂."]}, "run_times": {"this_property": ["r²SCAN single point with independent-particle optics (10 atoms, 507 k-points, 111 bands, k·p interpolation between the k-points): 1.9 min on 4 vCPUs (AMD EPYC)."]}}